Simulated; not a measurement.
{"formula": "NpCu4Al8", "space_group": "I4/mmm", "property": "surface energy and work function", "of": {"face": "(1 1 0)", "termination": "half a plane of Cu, with 2 Al at 0.95 Å beneath it as cut"}, "method": {"name": "r²SCAN on a slab", "program": "dft", "known_error": "In our r²SCAN tests on four faces of Fe and Ni, work functions were 0.25 to 1.0 eV too low, and Fe's mean surface energy matched measurement; other magnets' are untested."}, "notes": ["The slab was started in the crystal's magnetic order, and no other was tried at the face.", "Its f electrons can settle in other orbitals than the crystal's, which isn't checked directly. In our tests that moved a metal's surface energy by about 0.1 J/m², and made an oxide's far too high.", "The surface stress is rough: in our test on one face of a metal, it went from 0.8 to 1.9 N/m with the mesh and the thickness.", "The moments are sizes, for each element's outermost atoms, however deep those lie. Each is within a sphere whose radius is about 0.4 of its atom's shortest bond, so a change in that bond at the face changes the value by that alone.", "The cut leaves half of one plane on each side, and a face that ends in a whole plane can have very different values.", "The cut breaks 31.8 Al–Al (2.67 to 3.17 Å), 25.4 Cu–Al (2.55 to 2.68 Å), 6.4 Cu–Cu (2.54 Å) and 6.4 Np–Cu (3.35 Å) bonds per nm², for the two new faces together.", "The slab is bare and stoichiometric. A learned potential (PET-OMat) chose its cut and starting positions, from which r²SCAN relaxed it. A reconstruction may have been missed, and no other thickness was tried.", "The values leave out spin–orbit coupling.", "The remaining notes are on the crystal's structure and ground state.", "A partly filled 5f shell has several states in r²SCAN, and a calculation can end in one that is up to 0.1 eV per atom above the lowest, with another gap and another ranking of the magnetic orders. In our tests, r²SCAN's volumes for metals with moments on uranium, plutonium or americium ran from 6% too small to 15% too large.", "The ground state's moments on neptunium are the spins alone, without the orbital moments that spin–orbit coupling brings. The real moments on neptunium, and their order, may be quite different, and in many such metals they vanish.", "DFT can miss strong correlation in the 5f bands of neptunium, so the real states at the Fermi level may be quite different.", "r²SCAN can give a metal moments that are too large, or that the real one lacks, and can choose the wrong order."], "values": {"surface_energy_J_per_m2": 1.53, "work_function_eV": 4.19, "tensile_surface_stress_averaged_over_directions_N_per_m": 1.4, "outer_atoms_move_out_from_slab_middle_A": {"Cu": -0.48}, "moment_within_spheres_of_topmost_atoms_μB": {"Np": 3.48}, "their_moment_within_spheres_in_the_crystal_μB": {"Np": 3.68}}, "structure": {"cell": {"a": 8.779, "c": 5.072}, "sites": [["Np", "2a", 0, 0, 0], ["Cu", "8f", 0.25, 0.25, 0.25], ["Al", "8i", 0.3477, 0, 0], ["Al", "8j", 0.2803, 0.5, 0]], "relaxed_in": "r²SCAN", "starting_structure": "a calculated one from the Materials Project", "slab": {"atoms": 52, "thickness_A": 12.4, "surface_cell": {"a": 6.71, "b": 9.82, "gamma": 73.0}}}, "ground_state": {"method": "r²SCAN", "program": "dft", "energy_above_hull_meV_per_atom": 0, "magnetic_order": "antiferromagnetic"}, "notes_on_the_results": {"notes": ["Another cut of this face gives 1.52 J/m², as the mean of its two sides."]}, "run_times": {"this_property": ["The learned potential PET-OMat, first guess at the structure, which DFT may not use (26 atoms): 11 s on 4 vCPUs (AMD EPYC).", "The learned potential PET-OMat, screening and relaxations of candidate slabs, 4 runs: from 28 s (at most 96 atoms, 1 face) to 2.6 min (at most 158 atoms, 5 faces) on 16 vCPUs, summing to 5.3 min.", "r²SCAN relaxation in a fixed cell, 4 runs (spin-polarised, cell with vacuum): from 28 min (52 atoms, 36 k-points, 5 steps) to 78 min (78 atoms, 16 k-points, 5 steps) on 16 vCPUs (AMD EPYC), summing to 3.0 h.", "r²SCAN relaxation in a fixed cell (52 atoms, 24 k-points, spin-polarised, cell with vacuum, 5 steps): 95 min on 32 vCPUs (AMD EPYC).", "r²SCAN single point, 3 runs (spin-polarised, cell with vacuum): from 36 min (78 atoms, 36 k-points) to 92 min (52 atoms, 54 k-points) on 32 vCPUs (Intel Xeon), summing to 2.8 h.", "r²SCAN single point, 5 runs (spin-polarised): from 5.0 min (26 atoms, 648 k-points) to 43 min (52 atoms, 81 k-points, cell with vacuum) on 16 vCPUs (AMD EPYC), summing to 1.7 h.", "r²SCAN relaxation in a fixed cell, with its SCF unconverged (52 atoms, 24 k-points, spin-polarised, cell with vacuum, 3 steps): 58 min on 16 vCPUs (AMD EPYC).", "r²SCAN single point, with its SCF unconverged (52 atoms, 54 k-points, spin-polarised, cell with vacuum): 76 min on 16 vCPUs (AMD EPYC).", "Together these used 251 vCPU-hours.", "These runs were for 5 cuts of its faces together."]}}